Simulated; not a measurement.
{"formula": "Zr2TeSe2", "space_group": "C2/c", "property": "electric field gradients and quadrupole couplings", "method": {"name": "r²SCAN", "program": "dft", "known_error": "In our tests on 74 crystals, 83 quadrupole couplings of various elements lay typically 10% from the measured ones, and within 25% four times in five, though small ones can be far off."}, "notes": ["The gradients are for atoms at rest. Vzz is the tensor's principal value of largest size. A coupling is the size of eQVzz/h, for the isotope's tabulated quadrupole moment Q (Stone, IAEA, INDC(NDS)-0833, 2021). A site's number counts its element's sites in the structure's order.", "Spin–orbit coupling is left out, which can move the gradients at and beside Te. In our tests it moved some heavy elements' by next to nothing, and Bi's in Bi₂Se₃ by over half."], "caution": "Some of these results are doubtful; see the notes after them.", "structure": {"cell": {"a": 6.787, "b": 11.606, "c": 6.767, "beta": 111.28}, "sites": [["Zr", "8f", 0.2282, 0.0856, 0.5018], ["Te", "4e", 0, 0.5989, 0.25], ["Se", "4e", 0, 0.2537, 0.25], ["Se", "4e", 0, 0.9096, 0.25]], "relaxed_in": "r²SCAN", "starting_structure": "a calculated one from the Alexandria database"}, "values": {"sites": {"Zr": {"Vzz_1e21_V_per_m2": -2.26, "asymmetry": 0.75, "Vzz_axis": "at 89° to its shortest bond (to Se)", "isotope": "91Zr", "quadrupole_coupling_size_MHz": 9.6, "highest_NQR_line_MHz": 2.65}, "Te": {"Vzz_1e21_V_per_m2": 5.4, "asymmetry": 0.28}, "Se1": {"Vzz_1e21_V_per_m2": -8.84, "asymmetry": 0.27}, "Se2": {"Vzz_1e21_V_per_m2": 1.44, "asymmetry": 0.96}}}, "ground_state": {"method": "r²SCAN", "program": "dft", "energy_above_hull_meV_per_atom": 86, "magnetic_order": "none"}, "notes_on_the_results": {"notes": ["At Te, Se1 and Se2, a coarser mesh of k-points may change the gradient by up to a quarter, or by 0.04 × 10²¹ V/m² where it is small.", "Where the asymmetry is near 1, Vzz's sign and axis say little."]}, "run_times": {"this_property": ["r²SCAN single point with electric field gradients, 2 runs (10 atoms): 38 s (768 k-points) and 69 s (12×12×12 k-mesh) on 16 vCPUs (Intel Xeon)."]}}